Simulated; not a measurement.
{"formula": "CaAu3Sb", "space_group": "P2_1/c", "property": "Mössbauer parameters", "of": {"nucleus": "197Au"}, "method": {"name": "r²SCAN", "program": "dft", "known_error": "Those of linear gold(I) were 11 to 38% too small, and those of square-planar gold(III) up to 1.9 mm/s off, most of all where the measured one is near zero."}, "notes": ["Spin–orbit coupling is left out, which can move the gradients at and beside Au and Sb. In our tests it moved some heavy elements' by next to nothing, and Bi's in Bi₂Se₃ by over half.", "The line was fitted to shifts from −1.47 to +2.45 mm/s, so one outside that range may be further off."], "values": {"sites": {"Au1": {"isomer_shift_mm_per_s": null, "quadrupole_splitting_mm_per_s": 1.88, "Vzz_1e21_V_per_m2": 16.1, "asymmetry": 0.79, "Vzz_axis": "at 72° to its shortest bond (to Sb)"}, "Au2": {"isomer_shift_mm_per_s": null, "quadrupole_splitting_mm_per_s": 1.86, "Vzz_1e21_V_per_m2": 16.6, "asymmetry": 0.6, "Vzz_axis": "at 81° to its shortest bond (to Sb)"}, "Au3": {"isomer_shift_mm_per_s": null, "quadrupole_splitting_mm_per_s": 1.72, "Vzz_1e21_V_per_m2": 15.1, "asymmetry": 0.68, "Vzz_axis": "at 74° to its shortest bond (to Sb)"}}}, "structure": {"cell": {"a": 7.478, "b": 7.594, "c": 8.496, "beta": 114.16}, "sites": [["Ca", "4e", 0.1937, 0.0445, 0.2246], ["Au", "4e", 0.0149, 0.6765, 0.0533], ["Au", "4e", 0.2168, 0.072, 0.8626], ["Au", "4e", 0.3937, 0.1366, 0.6257], ["Sb", "4e", 0.3697, 0.7414, 0.54]], "relaxed_in": "r²SCAN", "starting_structure": "a calculated one from the Alexandria database"}, "ground_state": {"method": "r²SCAN", "program": "dft", "energy_above_hull_meV_per_atom": 78, "magnetic_order": "none"}, "notes_on_the_results": {"notes": ["The parameters are for atoms at rest. Velocities are for the γ ray of 77.3 keV. The splitting has the sign of eQVzz, for the ground level's tabulated quadrupole moment Q of +547 mb (Stone, IAEA, INDC(NDS)-0833, 2021). A site's number counts its element's sites in the structure's order.", "At Au1 the isomer shift comes out as +3.07 mm/s.", "At Au2 the isomer shift comes out as +2.69 mm/s.", "At Au3 the isomer shift comes out as +2.28 mm/s.", "By Löwdin's projections in the DFT code, Au1's d orbitals hold 9.72 electrons, and dxy + dx²−y² − (dxz + dyz)/2 − dz² is −0.04, with z along the axis of Vzz; Au2's d orbitals hold 9.73 electrons, and dxy + dx²−y² − (dxz + dyz)/2 − dz² is 0.00, with z along the axis of Vzz; Au3's d orbitals hold 9.70 electrons, and dxy + dx²−y² − (dxz + dyz)/2 − dz² is −0.03, with z along the axis of Vzz. These counts move charge from anions to cations, so they compare only between sites with like neighbours, and to about 0.03 electron. A positive imbalance makes Vzz more positive, but uneven p orbitals, which aren't counted, often outweigh it.", "The isomer shift is against a source in Pt, from the density at the nucleus by a straight line that is fitted to the measured shifts of 12 sites. It misses those by nearly a fifth of their range, so the shift isn't given as a value."]}, "run_times": {"this_property": ["r²SCAN single point with electric field gradients (20 atoms, 440 k-points): 76 s on 16 vCPUs (Intel Xeon).", "r²SCAN single point with electric field gradients on a coarser k-mesh as a check (20 atoms, 210 k-points): 1.9 min on 16 vCPUs (Intel Xeon).", "r²SCAN single point (20 atoms, 210 k-points): 42 s on 16 vCPUs (Intel Xeon).", "Together these used 63 vCPU-minutes."]}}